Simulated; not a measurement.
{"formula": "C4H12N2O13Si6", "space_group": "C2/c", "property": "band gap", "method": {"name": "HSE06, without phonons or spin–orbit coupling, but for the values that name the coupling", "program": "dft"}, "notes": ["HSE06's band edges were sought on its k-mesh, at points where the ground state's bands lie at or near their edges, and where its own levels pointed to a narrower gap. So a place that symmetry doesn't fix is usually taken from those bands, and is only rough.", "Coordinates of k are in the reciprocal axes of the conventional cell."], "caution": "The crystal's structure or ground state is in some doubt; see the notes after the results.", "values": {"band_gap_eV": 6.81, "gap_type": "indirect", "valence_top_at": "near k = (0, 0.2, 0)", "conduction_bottom_at": "Γ", "least_direct_gap_eV": 6.87, "least_direct_gap_at": "Γ", "band_gap_with_spin_orbit_eV": 6.81}, "structure": {"cell": {"a": 13.522, "b": 4.86, "c": 22.15, "beta": 90.47}, "sites": [["N", "8f", 0.1574, 0.1639, 0.0264], ["H", "8f", 0.116, -0.0167, 0.0425], ["H", "8f", 0.1111, 0.104, 0.9371], ["H", "8f", 0.1171, 0.3459, 0.0308], ["H", "8f", 0.2172, 0.4825, 0.4341], ["H", "8f", 0.2135, 0.0988, 0.4609], ["H", "8f", 0.2285, 0.2454, 0.1094], ["Si", "8f", 0.0331, 0.1304, 0.3196], ["Si", "8f", 0.0638, 0.3616, 0.6269], ["Si", "8f", 0.2467, 0.2799, 0.2901], ["C", "8f", 0.1804, 0.1057, 0.9624], ["C", "8f", 0.251, 0.314, 0.9363], ["O", "4e", 0, 0.1634, 0.25], ["O", "8f", 0.0255, 0.1855, 0.8416], ["O", "8f", 0.0363, 0.314, 0.1374], ["O", "8f", 0.0816, 0.3018, 0.5579], ["O", "8f", 0.1469, 0.2268, 0.3278], ["O", "8f", 0.1621, 0.301, 0.6678], ["O", "8f", 0.246, 0.1019, 0.2282]], "relaxed_in": "r²SCAN+rVV10", "starting_structure": "a measured one from the Crystallography Open Database"}, "ground_state": {"method": "r²SCAN+rVV10", "program": "dft", "energy_above_hull_meV_per_atom": 57, "band_gap_eV": 5.6, "magnetic_order": "none"}, "notes_on_the_results": {"notes": ["At their nearest, the two edges' k-points lie 0.26 Å⁻¹ apart.", "Spin–orbit coupling doesn't change the gap in r²SCAN on this structure, and so is taken not to change HSE06's.", "The remaining notes are on the crystal's structure and ground state.", "The crystal's relaxation moved far from the starting structure."], "on_the_method": {"known_error": "In our tests on 19 crystals other than halides to which it gave over 6 eV, HSE06 missed the measured gap, mostly an edge of absorption, by 0.65 eV on average, and was usually too narrow."}}, "run_times": {"this_property": ["HSE06 single point with band energies (74 atoms, 12 k-points, bands at 4 k-points): 34 s on 32 vCPUs (AMD EPYC).", "r²SCAN single point, 2 runs (74 atoms): 13 s (15 k-points) and 15 s (54 k-points) on 16 vCPUs (AMD EPYC).", "r²SCAN single point with band energies, 3 runs (74 atoms, 15 k-points): from 12 s (bands at 15 k-points) to 25 s (bands at 44 k-points) on 16 vCPUs (AMD EPYC), summing to 50 s.", "r²SCAN+SOC single point with band energies (74 atoms, 15 k-points, with a search for the band edges over many further k-points): 40 s on 16 vCPUs (AMD EPYC).", "Together these used 50 vCPU-minutes.", "Of these, the runs added for a study of the band edges with spin–orbit coupling (methods run: r²SCAN, r²SCAN+SOC) used 31 vCPU-minutes.", "A calculation may also rest on runs that weren't added for it."]}}